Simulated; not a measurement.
{"formula": "YZnF6", "space_group": "Fm-3m", "property": "orbital make-up of the electronic states", "method": {"name": "r²SCAN, with Löwdin's projections of the states", "program": "our DFT code", "known_error": "In our tests on 61 crystals, our DFT code and VASP agreed within 0.05 eV on a centre and 1 point on a share nine times in ten, but another choice of orbitals often changes a share by 10 to 60% of itself, and typically moves a centre by 0.1 eV, or by 0.3 for an early metal's d and 0.7 for a metal's p."}, "notes": ["Our DFT code projects the states on free atoms' orbitals, made orthogonal by Löwdin's method, and our own script averages over energy, so counts and shares are approximate.", "A shell's centre is the mean energy of the middle 80% of its filled states, over all its element's atoms, and its marks are the means around their 10% and 90% points. Its count includes its share of the bonds, so a formally empty shell has one too.", "What a shell has below the lowest energy that is counted, as in the 2s bands of N, O and F, is left out, so its count can be short.", "In our tests against measurement (in arXiv:1505.05245 and arXiv:2007.11150), r²SCAN put the d states of Zn and Cd 1.6 to 3.2 eV too high.", "Energies are from the Fermi level, and states are counted down to −12 eV, or −17 for Zn 3d. A shell may have gaps between its marks, so its centre is a mean and needn't be a level. Weight in a distant band can pull a mark far out, and the centre too.", "Densities of states are of both spins, and are converged to about 5%, except beside narrow peaks and in dips. Those at the Fermi level are averaged over about 0.1 eV, so beside a steep edge they take in its tail.", "The rest of the states lies in shells that aren't named, such as most elements' outer s, or in no orbital, as between the atoms. Most metals' empty p shells aren't projected on, so their neighbours' counts and shares take in part of that weight.", "The d shell of Y is wide enough to take in part of the neighbours' states, so its weight in the filled states and at the Fermi level can be too high.", "The remaining notes are on the crystal's structure and ground state.", "Without a U, r²SCAN can turn an insulating oxide or halide with moments into a metal.", "r²SCAN can give a metal moments that are too large, or that the real one lacks, and can choose the wrong order."], "caution": "The crystal's structure or ground state is in some doubt; see the notes after the results.", "values": {"filled_shells": {"Y 4d": {"electrons_per_atom": 0.9, "centre_eV": -2.06, "lower_mark_eV": -4.3, "upper_mark_eV": -1.0}, "Zn 3d": {"electrons_per_atom": 9.6, "centre_eV": -4.34, "lower_mark_eV": -5.4, "upper_mark_eV": -1.3}, "F 2p": {"electrons_per_atom": 5.6, "centre_eV": -1.59, "lower_mark_eV": -3.9, "upper_mark_eV": -0.6}}, "states_at_the_fermi_level_per_eV_per_atom": 0.32, "mean_states_per_eV_per_atom_in_ranges_from_the_fermi_level": {"−1.5 to 0 eV": 1.8, "−0.3 to 0 eV": 0.33, "0 to 0.3 eV": 0.39, "0 to 1.5 eV": 0.083}, "shares_at_the_fermi_level_percent": {"F 2p": 66, "Zn 3d": 29, "Y 4d": 2, "the rest": 3}, "states_at_the_fermi_level_per_eV_per_atom_of_its_element": {"Y 4d": 0.043, "Zn 3d": 0.75, "F 2p": 0.29}}, "structure": {"cell": {"a": 8.16}, "sites": [["Y", "4a", 0, 0, 0], ["Zn", "4b", 0.5, 0.5, 0.5], ["F", "24e", 0.2646, 0, 0]], "relaxed_in": "r²SCAN", "starting_structure": "a calculated one from the Alexandria database"}, "ground_state": {"method": "r²SCAN", "program": "our DFT code", "energy_above_hull_meV_per_atom": 154, "magnetic_order": "ferromagnetic", "kind_of_order_is_decided_in_this_method": false}, "repeats": [{"of": "the analysis of the shells", "report": ["Our own script projected VASP's r²SCAN states of our DFT code's structure on free atoms' orbitals, made orthogonal by Löwdin's method, so counts and shares are approximate.", "Filled states per atom, of the shells that this analysis covers, with their centre, and in brackets their mean energies around the 10% and the 90% mark: Y 4d, 0.9 electrons at −2.05 eV (−4.33 to −1.00); Zn 3d, 9.7 electrons at −4.34 eV (−5.42 to −1.31); F 2p, 5.6 electrons at −1.57 eV (−3.91 to −0.64).", "Energies are from the Fermi level, and states are counted down to −12 eV, or −17 for Zn 3d. A shell may have gaps between its marks, and a little weight in a distant band can pull either one far out. The d shell of Y is wide enough to take in part of its neighbours' states, so its count can be too high."]}, {"of": "the analysis of the Fermi level", "report": ["Our own script projected VASP's r²SCAN states of our DFT code's structure on free atoms' orbitals, made orthogonal by Löwdin's method, so counts and shares are approximate.", "States at the Fermi level, per eV and per atom of each element: Y 4d 0.042, Zn 3d 0.737 and F 2p 0.288. So the states there are 2% Y 4d, 28% Zn 3d, 66% F 2p and 4% in other orbitals.", "All the states, of both spins, per eV and atom: 0.325 at the Fermi level. Below it they average 0.330 over 0.3 eV and 1.811 over 1.5 eV, and above it 0.409 and 0.083.", "Within 1.5 eV of the Fermi level, and averaged over about 0.1 eV, that density is highest (3.54) at −1.00 eV, and stays above half of that from −1.43 to −0.58 eV. It is lowest (0.000) at the upper end of that range."]}], "notes_on_the_results": {"notes": ["Within 1.5 eV of the Fermi level the density of states, per eV and atom and averaged over about 0.1 eV, is highest (3.49) at −1.00 eV. It stays above half of that from −1.43 to −0.58 eV. Within 1.5 eV of the Fermi level it is lowest (0.000) at the upper end of that range.", "The remaining notes are on the crystal's structure and ground state.", "The magnetic order is undecided, since the lowest states are too close to rank with confidence.", "The Zn ions lie on a symmetry axis and, by a rough count from the net moment, may have their d level partly filled. Uniform strains that split it led to no clearly lower state, but no run started from a Jahn–Teller distortion that alternates from ion to ion. So r²SCAN could have missed a gap that needs such a distortion, or an order of the orbitals or charges."]}, "run_times": {"this_property": ["Our DFT code, r²SCAN single point with density of states (8 atoms, 8×8×8 k-mesh, 14×14×14 k-mesh for the density of states, spin-polarised): 13 s on 16 vCPUs (AMD EPYC)."]}}